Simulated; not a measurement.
{"formula": "C10H10ClNO", "space_group": "P2_1", "property": "band gap under pressure", "method": {"name": "r²SCAN+rVV10, from cells of slightly less and more volume with the shape and atoms relaxed, at 0 K", "program": "dft", "known_error": "In our tests of r²SCAN on nine mostly stiff crystals without moments, the gap's dE/d ln V was on average 1.0 eV from the measured one and its dE/dP 7 meV per GPa, though a soft crystal's error per GPa can be many times that."}, "notes": ["Its molecules, chains or layers are only weakly bound to one another, so the modulus, and any slope per GPa, is rough.", "The remaining notes are on the crystal's structure and ground state.", "In a crystal of molecules, the gap in r²SCAN+rVV10 was typically 35 to 45% narrower than by G₀W₀ in our tests."], "caution": "Some of these results are doubtful; see the notes after them.", "values": {"gap_slope_with_pressure_meV_per_GPa": -57.2, "gap_slope_with_log_volume_eV": 0.77, "least_direct_gap_slope_with_log_volume_eV": 0.72, "hydrostatic_bulk_modulus_GPa": 13.4}, "structure": {"cell": {"a": 5.15, "b": 13.291, "c": 6.596, "beta": 99.69}, "sites": [["C", "2a", 0.0015, 0, 0.4125], ["C", "2a", 0.0832, 0.4658, 0.4136], ["C", "2a", 0.0983, 0.5897, 0.6801], ["C", "2a", 0.2765, 0.5201, 0.3314], ["C", "2a", 0.2843, 0.6474, 0.6025], ["C", "2a", 0.3233, 0.2606, 0.5889], ["C", "2a", 0.3729, 0.4829, 0.1581], ["C", "2a", 0.3492, 0.1264, 0.831], ["C", "2a", 0.3792, 0.6123, 0.4239], ["C", "2a", 0.4395, 0.0357, 0.9216], ["H", "2a", -0.0045, 0.8983, 0.6658], ["H", "2a", 0.032, 0.6177, 0.8173], ["H", "2a", 0.1437, 0.9569, 0.3442], ["H", "2a", 0.1774, 0.2819, 0.6824], ["H", "2a", 0.2041, 0.1725, 0.8895], ["H", "2a", 0.2346, 0.254, 0.4283], ["H", "2a", 0.2941, 0.4124, 0.0907], ["H", "2a", 0.286, 0.75, 0.8128], ["H", "2a", 0.3578, 0.0077, 0.0515], ["H", "2a", 0.4817, 0.3155, 0.6059], ["O", "2a", 0.3758, 0.7333, 0.6926], ["N", "2a", 0.4335, 0.1626, 0.6653], ["Cl", "2a", 0.12, 0.7984, 0.036]], "relaxed_in": "r²SCAN+rVV10", "starting_structure": "a measured one from the Crystallography Open Database"}, "ground_state": {"method": "r²SCAN+rVV10", "program": "dft", "energy_above_hull_meV_per_atom": 203, "band_gap_eV": 2.19, "magnetic_order": "none"}, "notes_on_the_results": {"notes": ["With 2% less and more volume (steps of 0.02 in ln V), and the shape and atoms relaxed, the pressure changes by +0.29 and −0.25 GPa, which is a bulk modulus of 13.4 GPa. Each 1% of volume changes a by 0.74%, b by 0.16% and c by 0.08%, and the angles too.", "The r²SCAN+rVV10 gap changes by −15 meV when squeezed and by +16 meV when stretched, so dE/d ln V is 0.77 eV and dE/dP is −57.2 meV per GPa.", "The least direct gap changes by −14 meV when squeezed and by +15 meV when stretched, so its dE/d ln V is 0.72 eV and its dE/dP is −53.8 meV per GPa.", "A slope of under 1 eV in the volume is within the method's error, so even its sign is unsure."]}, "run_times": {"this_property": ["r²SCAN+rVV10 relaxation in a fixed cell, 9 runs (46 atoms, 80 k-points): from 25 s (5 steps) to 2.0 min (8 steps) on 16 vCPUs, summing to 9.1 min.", "r²SCAN+rVV10 single point with band energies, 3 runs (46 atoms, 20 k-points, bands at 32 k-points): 9 to 41 s each on 16 vCPUs, summing to 62 s.", "Together these used 2.7 vCPU-hours."]}}